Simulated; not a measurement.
{"material": "amorphous SiO₂/largely crystalline HfO₂ with an oxide layer of 50% Al and 50% Ta, at 10.9×10¹⁴ cations/cm²", "family": "thinner and thicker dipole layers between amorphous silica and largely crystalline hafnia", "design": {"dopant": "Ta", "codopant": "Al", "share": 50, "cations": 12}, "added_cations_1e14_per_cm2": {"Al": 5.44, "Ta": 5.44}, "method": "Learned potentials made this structure. NEP89 quenched the two films, and PET-MAD relaxed them, and then, with every mass set to 25 u, melted the middle of the stack at 5000 K, held it at 3200 K for 4.5 ps, cooled it to 1400 K in 9 ps and then to 100 K, and relaxed it. r²SCAN at 500 eV (PAW, Γ point, dipole correction) then relaxed it for up to 12 steps, towards 0.12 eV/Å. Atoms tagged 0 stayed where the potentials put them, and those tagged 2 moved as one body. The undoped stacks' and crystalline oxides' values were calculated beforehand in the DFT code, with the same PAW files. A threshold shift is the vacuum step of a blank, which is the same stack with a layer of HfO₂, less this stack's. The blank's layer has as many cations as this one. What HSE06 adds to the blank is taken from a blank with eight. No cell was tested for whether bonds still join the silica to the hafnia.", "check_against_measurements": "At this dose the method failed its check. With La, Al and Y, mean shifts from the blank were 0.37 V off, where predicting no shift gives 0.29, though the three came out in the measured order. From the stack with no layer, which wasn't the check's zero, they were 0.20 V off. The measured values were interpolated or scaled from other doses, and the other elements and quantities are unchecked at this one. Measured with Al alone, in other stacks: +40 mV for each 10¹⁴/cm² (Suarez-Segovia et al., IEEE Electron Device Letters), and +0.12 V for 0.56 nm of its oxide (Zheng et al., IEEE Transactions on Electron Devices, 2022). Measured with Ta alone, in other stacks: about +0.1 V from a cap of unknown dose (Sato et al., VLSI Symposium 2008).", "limits": "There is no silicon channel, gate metal or fixed charge, and the layer was put at the interface by hand. The potentials have no explicit long-range electrostatics. PET-MAD's energies favour large dipoles more than r²SCAN's do, so it probably exaggerates differences between layers. The slab's free faces can set its gap. The melt's height is fixed by an assumed volume for each oxide, which the added thickness mostly repeats.", "note": "This is one small glass. Its step scatters from glass to glass by 0.6 to 1.2 V, depending on the layer, so only the mean of many is a prediction. A state's shares are as the DFT code divides it among the atoms, and another division would give other shares.", "zero_of_the_shifts": "The blank only adds HfO₂ to HfO₂, which should shift nothing, yet its vacuum step lies 0.41 ± 0.05 V from that of the stack with no layer, for an unknown cause. So the zero of these shifts is unsure by about that much, and those from the blank were mostly more negative than the measured ones.", "threshold_shift_of_all_cells_V": {"mean": 0.024, "standard_error": 0.073, "cells": 128, "mean_from_the_stack_with_no_layer": 0.434}, "r2SCAN": {"vacuum_step_hafnia_less_silica_eV": -0.978, "slab_gap_eV": 3.594, "highest_filled_state_shares": {"Si": 0.02, "O": 0.95, "Hf": 0.02, "Ta": 0.01, "Al": 0.0}, "lowest_empty_state_shares": {"Si": 0.0, "O": 0.36, "Hf": 0.15, "Ta": 0.47, "Al": 0.01}, "threshold_shift_V": -0.636, "largest_force_left_eV_per_angstrom": 0.051, "dopants": {"Al": {"effective_coordination_number": 4.15, "oxygen_bond_angstrom": 1.789, "share_of_its_oxygens_on_Si": 0.29, "share_of_its_oxygens_on_Hf": 0.43}, "Ta": {"effective_coordination_number": 5.46, "oxygen_bond_angstrom": 1.966, "share_of_its_oxygens_on_Si": 0.14, "share_of_its_oxygens_on_Hf": 0.54}}, "Si_O_Si_bridges": 42, "oxygens_on_one_Si": 11, "O_O_bonds": 0}, "structure_from_the_learned_potentials": {"cell_angstrom": [10.5, 10.5, 30.0], "elements": "Si O Si O O Si Si O Si O O O O Si O Si O O O O Si O Si O O Si Si Si O O O O Si O O Si O O O Si O O O Si O Si O O O O O O O Si Si O O O O O O O Si Si Si O Si O O Si O O Hf Hf Hf Hf Hf O O O Hf Hf O Hf Hf O O O O O O Hf O O O O O O Hf Hf O Hf O O O O O O Hf O O O Hf O Hf O Hf Hf O O O O O Hf O Hf O O O O O Hf Hf O Hf Hf O O O O O O O O O O Ta O O O O Al O O Al O O O O O Ta O O O Ta Al Al O Al O Ta O Ta O O O O Al Ta O", "tags": "111100101001000000000101111000010101001010100010101100110001111111110011222122222111221121121212111112121112121222121121221212121221122121112122111111111111111111111111111111111111", "positions_angstrom": [[7.875, 5.157, 8.597], [4.714, 1.63, 12.045], [1.076, 1.318, 12.3], [10.148, 9.231, 9.956], [0.617, 8.298, 5.54], [5.634, 7.336, 8.221], [8.074, 4.916, 11.551], [6.863, 6.361, 8.67], [10.431, 6.663, 11.751], [8.092, 10.269, 7.616], [0.619, 5.64, 5.676], [4.848, 7.812, 9.505], [3.835, 1.949, 5.05], [0.667, 4.243, 6.506], [4.625, 6.351, 7.395], [8.202, 0.136, 6.022], [4.425, 3.103, 7.291], [7.179, 9.641, 5.21], [0.771, 4.534, 8.104], [8.822, 2.155, 8.251], [4.677, 1.736, 8.13], [7.948, 4.379, 9.997], [8.435, 2.931, 6.884], [2.357, 8.823, 9.563], [9.034, 3.883, 12.345], [4.883, 0.962, 13.53], [3.812, 1.081, 10.854], [1.352, 7.004, 6.136], [7.817, 1.752, 5.899], [5.42, 7.312, 5.048], [9.778, 3.491, 6.184], [2.262, 0.918, 11.262], [3.579, 0.453, 5.693], [0.992, 2.917, 12.405], [2.006, 3.444, 6.073], [3.805, 8.647, 10.393], [9.753, 10.49, 5.542], [1.272, 7.04, 7.77], [3.6, 7.949, 11.782], [5.799, 8.831, 5.615], [4.396, 10.135, 10.416], [2.869, 7.014, 5.588], [4.556, 9.902, 13.576], [7.788, 0.97, 8.665], [6.238, 1.427, 8.454], [0.658, 9.84, 6.038], [9.272, 5.976, 8.291], [2.009, 0.063, 5.483], [10.394, 4.021, 14.608], [0.725, 9.852, 7.647], [8.059, 0.399, 10.125], [8.496, 9.422, 12.197], [3.978, 0.544, 7.271], [3.627, 3.347, 5.896], [3.919, 3.3, 14.975], [10.228, 0.817, 11.526], [5.976, 8.555, 7.208], [4.214, 4.76, 5.297], [7.401, 4.099, 7.407], [6.373, 1.311, 14.03], [8.866, 6.349, 11.46], [3.912, 1.991, 9.521], [0.013, 4.041, 13.022], [0.329, 5.981, 8.709], [9.221, 10.21, 11.0], [6.656, 5.102, 12.206], [0.919, 9.07, 9.027], [4.619, 4.302, 13.962], [4.566, 9.791, 5.132], [4.319, 6.324, 5.792], [1.229, 0.628, 13.714], [0.6, 6.593, 10.178], [6.88, 4.361, 23.42], [9.467, 2.608, 24.518], [4.217, 9.61, 24.511], [2.647, 4.427, 19.512], [9.47, 9.607, 24.516], [8.32, 0.861, 24.944], [5.471, 6.109, 22.935], [2.749, 6.11, 23.131], [1.633, 4.361, 23.422], [5.235, 6.115, 20.826], [3.909, 6.108, 19.289], [10.455, 2.636, 20.789], [9.466, 6.106, 24.518], [5.511, 4.364, 24.895], [6.99, 4.537, 17.748], [9.358, 7.603, 20.558], [0.261, 7.863, 24.884], [2.749, 7.932, 17.43], [6.635, 0.856, 21.23], [1.634, 7.861, 23.414], [1.35, 7.914, 21.289], [8.319, 4.361, 24.946], [5.017, 3.247, 16.33], [0.26, 4.356, 24.892], [9.401, 4.516, 20.582], [8.255, 0.794, 17.556], [2.669, 7.793, 19.52], [2.538, 0.906, 19.51], [4.092, 7.893, 21.037], [6.882, 7.856, 23.416], [0.24, 1.637, 16.479], [2.746, 2.613, 23.134], [6.592, 9.711, 19.257], [4.016, 9.432, 19.018], [1.364, 4.334, 21.284], [0.222, 2.603, 22.936], [5.182, 2.592, 20.831], [8.001, 6.107, 23.124], [6.937, 6.125, 19.701], [5.468, 2.619, 22.935], [6.884, 0.861, 23.416], [2.746, 9.611, 23.123], [0.022, 9.596, 20.786], [5.51, 0.862, 24.883], [7.364, 0.706, 15.582], [5.245, 9.61, 20.81], [8.32, 7.854, 24.944], [1.441, 9.654, 19.35], [7.996, 2.612, 23.13], [3.07, 7.864, 24.941], [9.065, 9.628, 19.31], [4.217, 2.612, 24.521], [7.621, 7.546, 17.348], [1.631, 0.86, 23.417], [1.365, 2.552, 19.414], [3.07, 0.859, 24.942], [9.927, 4.035, 17.344], [0.219, 9.612, 22.931], [5.511, 7.861, 24.887], [7.735, 7.976, 19.364], [7.692, 4.166, 19.446], [3.07, 4.364, 24.952], [4.219, 6.111, 24.52], [0.112, 6.098, 20.882], [5.469, 9.606, 22.928], [7.352, 9.219, 14.917], [2.639, 9.832, 15.865], [6.642, 4.091, 21.193], [0.226, 6.106, 22.937], [5.588, 0.535, 16.786], [0.26, 0.856, 24.89], [7.993, 9.608, 23.134], [4.025, 0.832, 20.9], [2.22, 4.391, 17.623], [6.862, 7.468, 15.629], [3.392, 1.01, 17.674], [6.36, 2.203, 19.066], [0.253, 9.057, 15.271], [0.041, 7.993, 12.665], [9.296, 2.37, 17.173], [8.57, 7.23, 14.55], [6.626, 8.036, 21.243], [4.893, 2.056, 17.715], [4.138, 4.369, 21.115], [8.968, 2.484, 19.16], [2.414, 3.724, 15.232], [5.259, 8.374, 16.331], [2.887, 7.549, 14.385], [4.086, 9.704, 17.034], [3.861, 1.76, 14.503], [6.701, 5.467, 15.228], [5.576, 7.219, 13.89], [9.196, 8.864, 13.918], [6.723, 3.986, 16.172], [4.205, 8.226, 13.394], [1.274, 0.836, 21.299], [0.405, 0.476, 15.22], [9.286, 0.875, 20.954], [7.928, 0.73, 19.477], [1.347, 6.195, 19.363], [1.795, 7.952, 15.757], [0.65, 5.457, 12.523], [0.876, 6.322, 16.048], [3.979, 2.829, 19.152], [9.184, 0.269, 14.622], [5.806, 5.483, 13.635], [0.909, 4.42, 16.252], [7.893, 2.681, 15.966]]}, "structure_after_r2SCAN": {"cell_angstrom": [10.5, 10.5, 30.0], "elements": "Si O Si O O Si Si O Si O O O O Si O Si O O O O Si O Si O O Si Si Si O O O O Si O O Si O O O Si O O O Si O Si O O O O O O O Si Si O O O O O O O Si Si Si O Si O O Si O O Hf Hf Hf Hf Hf O O O Hf Hf O Hf Hf O O O O O O Hf O O O O O O Hf Hf O Hf O O O O O O Hf O O O Hf O Hf O Hf Hf O O O O O Hf O Hf O O O O O Hf Hf O Hf Hf O O O O O O O O O O Ta O O O O Al O O Al O O O O O Ta O O O Ta Al Al O Al O Ta O Ta O O O O Al Ta O", "tags": "111100101001000000000101111000010101001010100010101100110001111111110011222122222111221121121212111112121112121222121121221212121221122121112122111111111111111111111111111111111111", "positions_angstrom": [[7.887, 5.168, 8.58], [4.772, 1.528, 12.032], [1.131, 1.213, 12.275], [10.153, 9.183, 9.928], [0.617, 8.298, 5.54], [5.634, 7.336, 8.221], [8.154, 4.816, 11.524], [6.863, 6.361, 8.67], [10.5, 6.567, 11.74], [8.092, 10.269, 7.616], [0.619, 5.64, 5.676], [4.85, 7.772, 9.511], [3.835, 1.949, 5.05], [0.667, 4.243, 6.506], [4.625, 6.351, 7.395], [8.202, 0.136, 6.022], [4.425, 3.103, 7.291], [7.179, 9.641, 5.21], [0.771, 4.534, 8.104], [8.822, 2.155, 8.251], [4.677, 1.736, 8.13], [8.019, 4.356, 9.954], [8.435, 2.931, 6.884], [2.366, 8.795, 9.554], [9.134, 3.776, 12.283], [4.984, 0.826, 13.494], [3.853, 1.024, 10.833], [1.352, 7.004, 6.136], [7.817, 1.752, 5.899], [5.42, 7.312, 5.048], [9.778, 3.491, 6.184], [2.31, 0.81, 11.238], [3.579, 0.453, 5.693], [1.082, 2.815, 12.368], [2.006, 3.444, 6.073], [3.811, 8.62, 10.38], [9.753, 10.49, 5.542], [1.272, 7.04, 7.77], [3.607, 7.911, 11.765], [5.799, 8.831, 5.615], [4.435, 10.094, 10.358], [2.869, 7.014, 5.588], [4.697, 9.759, 13.532], [7.788, 0.97, 8.665], [6.238, 1.427, 8.454], [0.658, 9.84, 6.038], [9.277, 6.0, 8.263], [2.009, 0.063, 5.483], [10.477, 3.887, 14.572], [0.725, 9.852, 7.647], [8.082, 0.387, 10.123], [8.536, 9.315, 12.159], [3.978, 0.544, 7.271], [3.627, 3.347, 5.896], [4.012, 3.131, 14.95], [10.267, 0.732, 11.525], [5.976, 8.555, 7.208], [4.214, 4.76, 5.297], [7.401, 4.099, 7.407], [6.475, 1.188, 13.986], [8.929, 6.261, 11.484], [3.924, 1.977, 9.531], [0.101, 3.934, 12.984], [0.33, 5.972, 8.697], [9.237, 10.154, 10.98], [6.732, 4.948, 12.182], [0.933, 9.051, 9.012], [4.711, 4.134, 13.935], [4.566, 9.791, 5.132], [4.319, 6.324, 5.792], [1.307, 0.516, 13.683], [0.637, 6.525, 10.172], [6.944, 4.161, 23.368], [9.531, 2.408, 24.467], [4.281, 9.41, 24.459], [2.74, 4.245, 19.46], [9.533, 9.407, 24.464], [8.384, 0.661, 24.892], [5.535, 5.909, 22.884], [2.813, 5.91, 23.079], [1.697, 4.161, 23.37], [5.318, 5.929, 20.771], [4.006, 5.928, 19.234], [10.548, 2.448, 20.73], [9.53, 5.906, 24.466], [5.575, 4.163, 24.843], [7.1, 4.341, 17.694], [9.447, 7.406, 20.499], [0.324, 7.663, 24.833], [2.843, 7.774, 17.384], [6.723, 0.656, 21.174], [1.697, 7.661, 23.363], [1.432, 7.719, 21.239], [8.383, 4.161, 24.894], [5.112, 3.078, 16.293], [0.324, 4.156, 24.84], [9.494, 4.331, 20.508], [8.34, 0.61, 17.503], [2.76, 7.598, 19.476], [2.624, 0.708, 19.469], [4.17, 7.7, 21.002], [6.946, 7.656, 23.364], [0.33, 1.413, 16.474], [2.81, 2.413, 23.083], [6.682, 9.5, 19.2], [4.105, 9.244, 18.994], [1.442, 4.139, 21.234], [0.286, 2.403, 22.884], [5.267, 2.402, 20.778], [8.065, 5.907, 23.073], [7.027, 5.928, 19.659], [5.531, 2.419, 22.883], [6.947, 0.661, 23.365], [2.81, 9.411, 23.071], [0.105, 9.394, 20.726], [5.573, 0.662, 24.832], [7.446, 0.54, 15.535], [5.334, 9.412, 20.76], [8.384, 7.653, 24.892], [1.522, 9.461, 19.3], [8.06, 2.412, 23.078], [3.134, 7.664, 24.89], [9.154, 9.429, 19.253], [4.281, 2.412, 24.469], [7.75, 7.35, 17.299], [1.695, 0.66, 23.365], [1.46, 2.361, 19.364], [3.134, 0.659, 24.89], [10.043, 3.846, 17.296], [0.283, 9.412, 22.879], [5.575, 7.661, 24.836], [7.826, 7.775, 19.311], [7.779, 3.977, 19.398], [3.133, 4.164, 24.9], [4.282, 5.911, 24.469], [0.201, 5.906, 20.832], [5.533, 9.406, 22.876], [7.442, 9.059, 14.879], [2.783, 9.648, 15.801], [6.731, 3.887, 21.147], [0.29, 5.906, 22.886], [5.688, 0.36, 16.737], [0.324, 0.656, 24.838], [8.057, 9.408, 23.082], [4.113, 0.645, 20.85], [2.327, 4.23, 17.57], [6.985, 7.293, 15.581], [3.499, 0.81, 17.644], [6.442, 1.999, 19.013], [0.356, 8.904, 15.207], [0.139, 7.913, 12.62], [9.397, 2.183, 17.134], [8.676, 7.077, 14.493], [6.705, 7.836, 21.189], [4.99, 1.869, 17.668], [4.22, 4.183, 21.066], [9.065, 2.294, 19.107], [2.503, 3.554, 15.191], [5.387, 8.193, 16.311], [3.004, 7.379, 14.339], [4.199, 9.514, 17.004], [3.959, 1.588, 14.49], [6.796, 5.302, 15.184], [5.669, 7.067, 13.832], [9.278, 8.732, 13.86], [6.823, 3.809, 16.118], [4.304, 8.095, 13.351], [1.356, 0.641, 21.243], [0.477, 0.306, 15.175], [9.373, 0.687, 20.895], [8.022, 0.53, 19.42], [1.441, 6.004, 19.318], [1.907, 7.806, 15.695], [0.726, 5.36, 12.503], [0.979, 6.178, 16.014], [4.076, 2.653, 19.096], [9.267, 0.117, 14.573], [5.882, 5.328, 13.607], [1.01, 4.282, 16.21], [7.997, 2.509, 15.926]]}, "run_times": ["melt and quench of 2 cells with the learned potential PET-MAD, 64 runs (180 atoms): 3,320 to 6,117 s each on 4 vCPUs (AMD EPYC, Intel Xeon).", "r²SCAN relaxation, 128 runs (180 atoms): 128 to 906 s each on 16 vCPUs (AMD EPYC, Intel Xeon).", "HSE06 single point, 4 runs (180 atoms): 454 to 671 s each on 16 vCPUs (AMD EPYC)."]}